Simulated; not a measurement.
{"material": "amorphous As₂₃S₇₇", "nominal_atomic_percent": {"As": 23.0, "S": 77.0}, "how_its_cells_were_made": "A learned potential (a NEP) cooled 6 melts of about 100 atoms (starting temperature 1200 K) at 0.7 K/ps, under 0.3 GPa, and another, PET-MAD, annealed them. VASP, in r²SCAN+rVV10 without spin, then relaxed each glass's atoms and volume at 0 K. The melts were cooled under a load, which was chosen to bring six trial glasses near their measured densities. So fast a quench leaves more disorder than a real glass has, and the composition may really crystallise or unmix.", "cell": "Number 1 of 6. One cell's values scatter about the glass's.", "atoms_in_the_cell": {"As": 22, "S": 75}, "structure": {"method": "A learned potential's quench, last relaxed in r²SCAN+rVV10 by our DFT code.", "cubic_cell_side_angstrom": 13.654, "positions_angstrom": {"As": [[4.79, 4.55, 8.08], [1.65, 12.03, 8.84], [11.21, 11.58, 12.57], [8.82, 0.03, 4.5], [3.0, 4.26, 2.24], [0.22, 10.97, 4.45], [9.68, 6.05, 9.25], [3.41, 9.84, 2.93], [1.29, 2.1, 4.66], [11.08, 1.74, 8.87], [2.97, 1.6, 8.86], [11.4, 9.32, 9.95], [8.55, 8.56, 0.48], [7.03, 6.73, 4.12], [5.24, 4.77, 13.57], [12.79, 4.48, 13.24], [2.99, 6.07, 11.49], [13.5, 10.91, 0.99], [6.63, 9.57, 11.25], [10.14, 12.38, 9.55], [4.82, 13.64, 6.66], [10.27, 0.15, 1.46]], "S": [[5.96, 3.74, 11.63], [12.1, 3.65, 1.57], [9.48, 12.03, 0.33], [6.95, 11.32, 9.74], [7.16, 10.02, 2.96], [10.11, 3.4, 1.04], [2.33, 8.75, 1.21], [7.18, 5.33, 0.99], [12.83, 12.82, 13.53], [4.69, 6.82, 12.82], [11.16, 8.65, 5.52], [6.58, 8.07, 9.44], [0.77, 2.95, 12.74], [7.27, 1.57, 5.07], [2.57, 8.52, 4.57], [3.3, 9.6, 13.24], [9.08, 10.48, 7.38], [9.61, 8.92, 8.52], [10.0, 1.77, 13.48], [0.57, 8.7, 4.28], [5.51, 11.47, 6.27], [13.16, 9.31, 8.43], [2.54, 12.86, 13.38], [12.09, 3.86, 6.23], [13.33, 5.29, 7.03], [11.14, 7.18, 10.65], [4.75, 4.2, 3.71], [10.56, 1.53, 4.72], [7.49, 6.39, 10.07], [6.34, 8.88, 4.49], [9.09, 2.79, 9.32], [6.48, 9.29, 1.15], [12.07, 9.63, 13.39], [2.11, 11.62, 3.36], [8.2, 0.42, 2.37], [12.23, 0.36, 5.05], [7.31, 6.38, 6.43], [2.16, 10.96, 12.32], [0.18, 2.41, 10.84], [4.83, 6.27, 3.92], [9.94, 8.14, 3.82], [8.1, 12.79, 10.54], [10.1, 0.06, 7.7], [9.85, 4.84, 4.05], [10.25, 4.85, 6.03], [6.67, 4.46, 6.71], [0.49, 6.09, 0.44], [1.21, 4.13, 3.63], [6.79, 1.05, 7.0], [13.2, 11.36, 8.14], [4.2, 12.51, 0.77], [3.09, 2.05, 1.78], [3.55, 2.9, 7.04], [1.02, 3.78, 9.57], [11.25, 0.34, 10.68], [12.23, 11.02, 2.87], [4.56, 13.61, 8.9], [13.17, 5.18, 9.07], [3.95, 6.43, 7.12], [10.65, 10.54, 5.84], [1.04, 6.98, 12.33], [4.92, 2.03, 11.95], [6.32, 1.05, 13.23], [13.5, 0.73, 3.48], [8.25, 6.44, 13.3], [9.7, 4.23, 10.65], [8.74, 9.38, 12.01], [2.45, 10.61, 7.22], [3.21, 1.35, 3.71], [2.36, 6.82, 8.33], [10.85, 6.46, 3.16], [4.43, 10.35, 7.61], [1.37, 0.38, 7.74], [2.94, 7.83, 10.04], [5.82, 12.77, 13.1]]}}, "density": {"method": "The volume that VASP's r²SCAN+rVV10 gave after the learned potential's quench.", "known_error": "It was about 4% under the measured density in 32 chalcogenide glasses and films.", "g_per_cm3": 2.64}, "thermal_conductivity": {"method": "Calculated by the harmonic theory of Allen and Feldman, in r²SCAN+rVV10 without spin, by our plane-wave PAW DFT code. That relaxed the cell's atoms again at its volume, to 0.003 eV/Å, and found its force constants by perturbation theory, at 300 eV and Γ. They were interpolated to 4×4×4 wavevectors, with the long-ranged forces of the Born charges. A mode's diffusivity sums its couplings to the others by the heat flux, and we gave that sum's delta function a Gaussian's standard deviation of 0.61 meV, which is four spacings of the lower half of the modes. The modes have Bose–Einstein statistics, and the structure is frozen at every temperature. Anharmonicity, the long free paths of sound waves, any electrons' heat and a film's interfaces are left out.", "known_error": "It usually reads low, and it failed its check on changes. For about 35 chalcogenide glasses and films at room temperature, it gave a median of about 0.75 of the measured value, and 0.6 to 1.15 for eight in ten. Most bulk selenides read about 0.7, as did Ge₂Sb₂Te₅, the best-measured film, while one laboratory's films and two Te-rich glasses mostly read high. It followed the changes among bulk Ge–Ga–Se glasses, but among like tellurides it did worse than assuming none. Other temperatures are unchecked, and many such glasses soften or crystallise below 600 K.", "cautions": ["Some of these results are doubtful; see the notes after them."], "at_300_k_w_per_m_k": 0.181, "along_x_y_and_z_at_300_k_w_per_m_k": [0.183, 0.199, 0.162], "by_temperature_w_per_m_k": {"100 K": 0.156, "150 K": 0.169, "200 K": 0.176, "250 K": 0.179, "300 K": 0.181, "400 K": 0.183, "500 K": 0.184, "600 K": 0.185}, "notes_on_the_results": {"cautions": ["In this cell, some interpolated modes away from Γ are imaginary, and are left out."]}}, "dielectric_response": {"method": "Perturbation theory in r²SCAN+rVV10 by our DFT code, on one shifted k-point, with the ions' part from the harmonic modes at Γ. One soft mode can dominate that part in a cell.", "known_error": "These weren't checked against measurements, and defect levels in a quenched cell's gap can inflate them. In 99 chalcogenide cells the electronic constant was a median 6% above that of a method in VASP, and the static one 9%.", "electronic_dielectric_constant": 5.53, "static_dielectric_constant": 6.7, "mean_born_charges_e": {"As": 1.7, "S": -0.5}}, "run_times": ["r²SCAN+rVV10 relaxation, perturbation theory with a field and Allen–Feldman sums in our DFT code (97 atoms): 476 s on 16 vCPUs (AMD EPYC)."]}